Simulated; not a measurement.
{"formula": "CsTlF2", "space_group": "C2/m", "property": "Bader charges", "method": {"name": "r²SCAN, with Bader's analysis of the density", "program": "our DFT code", "known_error": "In our tests on over 100 crystals, our DFT code's and VASP's mean charges of an element differed by 0.01 e in the median, and by about 0.3 e at most, in perchlorates, where our DFT code's match a calculation with all the electrons."}, "notes": ["A Bader charge is not an oxidation state: in a salt it's usually smaller, and in an alloy it also counts how the atoms share the space.", "Our own script averages the atoms' charges, and gives any maximum of the density on a bond between two like atoms of a non-metal or metalloid to those atoms.", "The values leave out spin–orbit coupling.", "The remaining notes are on the crystal's structure and ground state.", "Without spin–orbit coupling, the gap in r²SCAN of a halide of Tl or Pb is typically about 10% too narrow.", "With spin–orbit coupling a gap in r²SCAN is usually too narrow, so it needn't be nearer the real one than the gap without."], "structure": {"cell": {"a": 13.175, "b": 5.541, "c": 6.197, "beta": 117.73}, "sites": [["Cs", "4i", 0.1154, 0, 0.3654], ["Tl", "4i", 0.3647, 0, 0.0975], ["F", "4i", 0.1512, 0, 0.8936], ["F", "4i", 0.3549, 0, 0.4654]], "relaxed_in": "r²SCAN", "starting_structure": "a calculated one from the Alexandria database"}, "values": {"mean_charges_e": {"Cs": 0.89, "Tl": 0.78, "F": -0.83}, "mean_basin_volumes_Å3": {"Cs": 35.0, "Tl": 31.6, "F": 16.8}}, "ground_state": {"method": "r²SCAN", "program": "our DFT code", "energy_above_hull_meV_per_atom": 11, "magnetic_order": "none"}, "run_times": {"this_property": ["Our DFT code, r²SCAN single point with Bader charges (8 atoms, 200 k-points): 9 s on 4 vCPUs (AMD EPYC)."]}}